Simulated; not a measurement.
{"formula": "CrMnP", "space_group": "Pnma", "property": "relaxed structure and formation energy", "method": {"name": "r²SCAN", "program": "dft", "known_error": "On magnetic metals in our tests, it missed measured formation enthalpies by 0.08 eV per atom and volumes by 2% on average. Its competing phases and elements may have used any of our builds. Put on one zero, their energies agreed within 0.13 meV per atom in nine of ten, but about one magnetic run in fifty ended in another state."}, "notes": ["A learned potential took the relaxation's first steps, and DFT finished it. No distortion of lower symmetry was looked for, except any that an order of spins or orbitals brings, so the crystal may be unstable against one.", "The hull is built from a list of measured and predicted phases of these elements, in the same method. Most of those were relaxed by a learned potential and then loosely by DFT, which in a few left the potential's cell as it was.", "In our tests the cohesive energies of 22 transition metals missed by 0.4 eV per atom on average, and a compound carries its elements' errors in proportion.", "The states at the Fermi level are averaged over about 0.1 eV.", "r²SCAN puts the magnetic metals Cr, Fe and Co too low in energy beside many of their compounds, so one that has been made can seem unstable, most of all where that element is among its competing phases. In our tests, the formation energies of CoSb, Co₂P, Zr₂Co, HfCo₂, FeGe, FeSi and Cr₃Si lay about 0.1 to 0.2 eV per atom above measured ones, but those of Pt's alloys with Cr or Fe (CrPt₃, FePt, FePt₃ and Fe₃Pt) lay about as far below.", "r²SCAN can give a metal moments that are too large, or that the real one lacks, and can choose the wrong order.", "r²SCAN's large moments on Cr made several metals' volumes over 5% too large in our tests."], "caution": "Some of these results are doubtful; see the notes after them.", "structure": {"cell": {"a": 6.071, "b": 3.432, "c": 6.886}, "sites": [["Cr", "4c", 0.0353, 0.25, 0.1664], ["Mn", "4c", 0.1389, 0.25, 0.5565], ["P", "4c", 0.2601, 0.25, 0.8617]], "relaxed_in": "r²SCAN", "before_relaxation": {"source": "a calculated one from the Open Quantum Materials Database", "space_group": "Pnma", "cell": {"a": 5.694, "b": 3.591, "c": 6.656}, "sites": [["Cr", "4c", 0.0221, 0.25, 0.172], ["Mn", "4c", 0.1477, 0.25, 0.5564], ["P", "4c", 0.2631, 0.25, 0.8725]]}}, "values": {"formation_energy_eV_per_atom": -0.493, "energy_above_hull_meV_per_atom": 0, "cohesive_energy_eV_per_atom": 3.86, "band_gap_eV": 0.0, "states_at_fermi_level_per_eV_per_atom": 0.39, "unenhanced_sommerfeld_coefficient_mJ_per_K2_per_mol_of_atoms": 0.92, "density_g_per_cm3": 6.38, "volume_Å3_per_atom": 11.96, "magnetic_order": "antiferromagnetic", "kind_of_order_is_decided_in_this_method": true, "net_moment_μB_per_formula_unit": 0.0, "dimensions_of_bonding": 3, "is_polar": false, "nearest_neighbours_Å": {"Mn–P": 2.23, "Cr–P": 2.49}, "neighbours": {"Cr": "5 P (2 at 2.49, 1 at 2.50 and 2 at 2.51 Å), 6 Mn at 2.73 to 2.85 Å and 2 Cr at 2.89 Å", "Mn": "4 P (1 at 2.23, 2 at 2.26 and 1 at 2.37 Å), 2 Mn at 2.53 Å and 6 Cr at 2.73 to 2.85 Å [MnP₄ tetrahedron, angles 96 to 118°]", "P": "4 Mn (1 at 2.23, 2 at 2.26 and 1 at 2.37 Å) and 5 Cr (2 at 2.49, 1 at 2.50 and 2 at 2.51 Å)"}, "lowest_mixture_of_other_formulas": [{"formula": "Cr2P", "space_group": "P-62m", "share_of_atoms": 0.5, "formation_energy_eV_per_atom": -0.406, "structure_is_from": "the Materials Project"}, {"formula": "Mn2P", "space_group": "Pnma", "share_of_atoms": 0.5, "formation_energy_eV_per_atom": -0.553, "structure_is_by_analogy": true}], "energy_above_that_mixture_meV_per_atom": -13}, "notes_on_the_results": {"notes": ["Through its 5 P, Cr shares edges with 6 Cr and 6 Mn, and corners with 8 Cr (Cr–P–Cr 136 to 142°) and 8 Mn. Through its 4 P, Mn shares edges with 6 Cr and 2 Mn, and corners with 8 Cr and 8 Mn (Mn–P–Mn 99 to 130°).", "The formation energy is relative to antiferromagnetic bcc Cr, antiferromagnetic δ-Mn (lower in r²SCAN than its usual form) and black P (measured enthalpies usually start from red P or else from white P, which lies higher).", "The Mn₂P in the mixture lies 18 meV per atom below a measured form, which is in space group P-62m (COD 1539073).", "Another structure of this formula, one built by analogy with a form of CrFeP, in space group Pnma too, lies 5 meV per atom above the crystal, which counts as a tie, and its volume is about 2% larger.", "A non-collinear magnetic order, of which none was calculated, is likely to be lower.", "In its magnetic order, a distortion shifts atoms by up to 0.04 Å, which is averaged out in the structure that is given."]}, "run_times": {"relaxation_and_ground_state": ["The learned potential PET-OMat, first guess at the structure, which DFT may not use (12 atoms): 8 s on 4 vCPUs (Intel Xeon).", "r²SCAN single point, 2 runs (12 atoms): 13 s (320 k-points, light settings) and 16 s (72 k-points, spin-polarised) on 4 vCPUs (AMD EPYC).", "r²SCAN single point, 63 runs (spin-polarised): from 5 s to 50 s (both of those: 12 atoms, 320 k-points, light settings) on 16 vCPUs, summing to 18 min.", "r²SCAN relaxation, 10 runs (spin-polarised): from 6 s (12 atoms, 240 k-points, 2 steps) to 45 s (12 atoms, 270 k-points, 9 steps) on 16 vCPUs (AMD EPYC), summing to 4.3 min.", "r²SCAN single point with band energies (24 atoms, 300 k-points, bands at 167 k-points, spin-polarised): 63 s on 16 vCPUs (AMD EPYC).", "Together these used 6.2 vCPU-hours."]}}